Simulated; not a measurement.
{"formula": "Mg14HfZr", "space_group": "Pm", "property": "Bader charges", "method": {"name": "r²SCAN, with Bader's analysis of the density", "program": "our DFT code", "known_error": "In our tests on over 100 crystals, our DFT code's and VASP's mean charges of an element differed by 0.01 e in the median, and by about 0.3 e at most, in perchlorates, where our DFT code's match a calculation with all the electrons."}, "notes": ["Sites are numbered by element in the order of the structure's list, and are given only where an element's atoms differ by 0.05 e or more.", "A Bader charge is not an oxidation state: in a salt it's usually smaller, and in an alloy it also counts how the atoms share the space.", "Our own script averages the atoms' charges, and gives any maximum of the density on a bond between two like atoms of a non-metal or metalloid to those atoms.", "Electrons between the atoms, as in an electride, count as an atom's unless the density has a maximum there.", "The values leave out spin–orbit coupling."], "structure": {"cell": {"a": 6.13, "b": 9.755, "c": 6.181, "beta": 104.84}, "sites": [["Mg", "1a", 0, 0, 0], ["Mg", "1a", 0.1318, 0, 0.5291], ["Mg", "1a", 0.5, 0, 0.0004], ["Mg", "1a", 0.6319, 0, 0.5292], ["Mg", "1b", 0.245, 0.5, 0.9882], ["Mg", "1b", 0.7445, 0.5, 0.9858], ["Mg", "2c", 0.3118, 0.239, 0.2394], ["Mg", "2c", 0.4368, 0.268, 0.7455], ["Mg", "2c", 0.811, 0.2393, 0.2389], ["Mg", "2c", 0.9363, 0.2681, 0.7455], ["Hf", "1b", 0.617, 0.5, 0.4613], ["Zr", "1b", 0.1174, 0.5, 0.4622]], "relaxed_in": "r²SCAN", "starting_structure": "a calculated one from the Alexandria database"}, "values": {"mean_charges_e": {"Mg": 0.57, "Hf": -4.85, "Zr": -2.16}, "charges_of_unlike_sites_e": {"Mg1": -1.31, "Mg2": 0.43, "Mg3": -1.36, "Mg4": 0.44, "Mg5": 1.09, "Mg6": 1.11, "Mg7": 0.92, "Mg8": 0.99, "Mg9": 0.92, "Mg10": 0.99}, "mean_basin_volumes_Å3": {"Mg": 16.5, "Hf": 70.2, "Zr": 46.4}, "electrons_outside_the_atoms_per_formula_unit": 1.01}, "ground_state": {"method": "r²SCAN", "program": "our DFT code", "energy_above_hull_meV_per_atom": 40, "magnetic_order": "none"}, "notes_on_the_results": {"notes": ["The density has maxima away from the nuclei, whose 1.01 electrons per formula unit belong to no atom.", "The basins leave out 3% of the cell, where the density is under 0.001 electrons per bohr³ or belongs to no atom.", "The remaining notes are on the crystal's structure and ground state.", "The crystal's relaxation began in space group Amm2 with 16 atoms in the primitive cell, and didn't keep that symmetry."]}, "run_times": {"this_property": ["Our DFT code, r²SCAN single point with Bader charges (16 atoms, 256 k-points): 87 s on 16 vCPUs (Intel Xeon)."]}}